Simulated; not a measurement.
{"formula": "NbSb2", "space_group": "I4/mcm", "property": "electric field gradients and quadrupole couplings", "method": {"name": "r²SCAN", "program": "dft", "known_error": "In our tests on 74 crystals, 83 quadrupole couplings of various elements lay typically 10% from the measured ones, and within 25% four times in five, though small ones can be far off."}, "notes": ["The gradients are for atoms at rest. Vzz is the tensor's principal value of largest size. A coupling is the size of eQVzz/h, for the isotope's tabulated quadrupole moment Q (Stone, IAEA, INDC(NDS)-0833, 2021).", "Spin–orbit coupling is left out, which can move the gradients at and beside Sb. In our tests it moved some heavy elements' by next to nothing, and Bi's in Bi₂Se₃ by over half."], "caution": "Some of these results are doubtful; see the notes after them.", "values": {"sites": {"Nb": {"Vzz_1e21_V_per_m2": -4.94, "asymmetry": 0.0, "isotope": "93Nb", "quadrupole_coupling_size_MHz": 38.2, "highest_NQR_line_MHz": 6.37}, "Sb": {"Vzz_1e21_V_per_m2": -12.6, "asymmetry": 0.87, "Vzz_axis": "at right angles to c", "isotope": "121Sb", "quadrupole_coupling_size_MHz": 165, "highest_NQR_line_MHz": 44.5}}}, "structure": {"cell": {"a": 6.72, "c": 5.903}, "sites": [["Nb", "4a", 0, 0, 0.25], ["Sb", "8h", 0.1516, 0.6516, 0]], "relaxed_in": "r²SCAN", "starting_structure": "a calculated one from the Alexandria database"}, "ground_state": {"method": "r²SCAN", "program": "dft", "energy_above_hull_meV_per_atom": 103, "magnetic_order": "none"}, "notes_on_the_results": {"notes": ["By Löwdin's projections, Sb's p orbital along the axis of Vzz holds 1.18 electrons, and the two across it 1.07 each on average. These counts move charge from anions to cations, so they compare only between sites with like neighbours, and to about 0.03 electron. In our tests an imbalance of under 0.2 electron followed the gradient poorly.", "At Nb, a coarser mesh of k-points may change the gradient by up to a quarter, or by 0.04 × 10²¹ V/m² where it is small.", "Where the asymmetry is near 1, Vzz's sign and axis say little.", "The remaining notes are on the crystal's structure and ground state.", "The crystal lies 103 meV per atom above another structure of this formula, a measured one (COD 2009932) in space group C2/m."]}, "run_times": {"this_property": ["r²SCAN single point with electric field gradients (6 atoms, 2,916 k-points): 13 s on 16 vCPUs (Intel Xeon).", "r²SCAN single point with electric field gradients (6 atoms, 1,372 k-points): 20 s on 4 vCPUs (Intel Xeon).", "r²SCAN single point (6 atoms, 9×9×9 k-mesh): 15 s on 4 vCPUs (Intel Xeon).", "Together these used 5.8 vCPU-minutes."]}}